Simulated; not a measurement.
{"material": "amorphous SiO₂/largely crystalline HfO₂ with an oxide layer of 50% Sr and 50% Y", "family": "dipole layers between amorphous silica and largely crystalline hafnia", "design": {"dopant": "Sr", "codopant": "Y", "share": 50}, "added_cations_1e14_per_cm2": {"Sr": 3.63, "Y": 3.63}, "method": "Learned potentials made this structure. NEP89 quenched the two films, and PET-MAD relaxed them, and then, with every mass set to 25 u, melted the middle of the stack at 5000 K, held it at 3200 K for 4.5 ps, cooled it to 1400 K in 9 ps and then to 100 K, and relaxed it. r²SCAN at 500 eV (PAW, Γ point, dipole correction) then relaxed it for up to 12 steps, towards 0.12 eV/Å. Atoms tagged 0 stayed where the potentials put them, and those tagged 2 moved as one body. The undoped stacks' and crystalline oxides' values were calculated beforehand in the DFT code, with the same PAW files. A threshold shift is the vacuum step of a blank, which is the same stack with a layer of HfO₂, less this stack's.", "check_against_measurements": "This method missed its check: for six elements, differences between mean shifts were 0.32 V off, where 0.25 was allowed and predicting no change gives 0.44. That supports a large change's direction, and not its size. The other quantities are unchecked. Measured with Sr alone, in other stacks: the most negative of five caps of unknown dose (Kirsch et al., Applied Physics Letters, 2008), whose shifts were 0.25 to 0.6 V in size (Sivasubramani et al., VLSI Symposium 2007). Measured with Y alone, in other stacks: −0.14 V for 0.1 nm of its oxide, and −0.22 V for 0.7 nm (Zheng et al., IEEE Transactions on Electron Devices, 2022).", "limits": "There is no silicon channel, gate metal or fixed charge, and the layer was put at the interface by hand. The potentials have no explicit long-range electrostatics. PET-MAD's energies favour large dipoles more than r²SCAN's do, so it probably exaggerates differences between layers. The slab's free faces can set its gap. The melt's height is fixed by an assumed volume for each oxide, which the added thickness mostly repeats.", "note": "This is one small glass. Its step scatters from glass to glass by 0.6 to 1.2 V, depending on the layer, so only the mean of many is a prediction. A state's shares are as the DFT code divides it among the atoms, and another division would give other shares.", "zero_of_the_shifts": "The blank only adds HfO₂ to HfO₂, which should shift nothing, yet its vacuum step lies 0.26 ± 0.05 V from that of the stack with no layer, for an unknown cause. So the zero of these shifts is unsure by about that much, and those from the blank were mostly more negative than the measured ones.", "threshold_shift_of_all_cells_V": {"mean": -0.611, "standard_error": 0.078, "cells": 128, "mean_from_the_stack_with_no_layer": -0.346}, "r2SCAN": {"vacuum_step_hafnia_less_silica_eV": -0.732, "slab_gap_eV": 3.72, "highest_filled_state_shares": {"Si": 0.01, "O": 0.95, "Hf": 0.0, "Y": 0.03, "Sr": 0.01}, "lowest_empty_state_shares": {"Si": 0.0, "O": 0.39, "Hf": 0.61, "Y": 0.0, "Sr": 0.0}, "threshold_shift_V": -0.509, "largest_force_left_eV_per_angstrom": 0.094, "dopants": {"Sr": {"effective_coordination_number": 5.37, "oxygen_bond_angstrom": 2.541, "share_of_its_oxygens_on_Si": 0.74, "share_of_its_oxygens_on_Hf": 0.21}, "Y": {"effective_coordination_number": 5.19, "oxygen_bond_angstrom": 2.245, "share_of_its_oxygens_on_Si": 0.67, "share_of_its_oxygens_on_Hf": 0.33}}, "Si_O_Si_bridges": 40, "oxygens_on_one_Si": 16, "O_O_bonds": 0}, "structure_from_the_learned_potentials": {"cell_angstrom": [10.5, 10.5, 29.0], "elements": "Si Si O O O O Si Si O Si Si Si O O Si O O O O O Si Si Si O Si Si O O Si Si O Si O O O O O Si Si O O O O O O O O O O O Si O Si O O O Si O O O Si O O O O O O O O Si Si O O O O O Hf Hf Hf O O O Hf O O O O O Hf O Hf O Hf O O O O Hf O O Hf O Hf Hf Hf O O Hf Hf O Hf O O O O O Hf O O O O O Hf Hf Hf O Hf O Hf O O O O O O Hf O O O O O Hf O Hf O O O Y O Y O Y Y O O Sr O Sr O Sr O Sr", "tags": "111011101000100000101010100111110001000011100110010010100101111001100101112111111212122221212121122212221112112222121112212121122211112222221121111111111111111111", "positions_angstrom": [[1.787, 0.963, 11.791], [8.059, 1.07, 9.135], [2.005, 5.771, 9.552], [2.651, 1.291, 7.153], [5.843, 5.926, 13.412], [9.144, 8.983, 12.326], [2.759, 8.734, 12.593], [8.625, 1.405, 6.044], [1.049, 5.736, 16.348], [2.862, 2.906, 7.084], [1.826, 6.92, 8.437], [10.411, 3.842, 5.994], [3.093, 1.88, 12.086], [6.499, 3.457, 7.317], [7.624, 4.631, 7.361], [4.256, 3.054, 6.162], [7.015, 5.874, 6.538], [8.949, 10.359, 5.621], [4.058, 8.56, 13.533], [7.37, 8.236, 5.496], [8.132, 9.729, 11.247], [3.783, 0.12, 7.191], [2.496, 4.246, 9.893], [3.461, 9.398, 6.16], [8.776, 8.681, 13.977], [7.291, 8.768, 8.702], [8.755, 1.414, 7.687], [5.798, 9.277, 16.327], [0.121, 3.35, 11.456], [7.731, 3.826, 10.18], [6.768, 10.164, 11.92], [3.465, 3.421, 12.661], [2.096, 7.242, 5.291], [6.136, 8.044, 7.812], [7.091, 1.838, 5.558], [0.241, 4.597, 12.422], [9.135, 4.276, 6.907], [0.604, 6.722, 5.778], [6.324, 7.329, 6.348], [3.176, 3.6, 8.542], [1.988, 10.222, 12.866], [0.463, 1.854, 12.147], [7.24, 2.37, 9.624], [7.843, 4.937, 8.925], [9.776, 2.42, 5.412], [7.704, 8.369, 10.219], [1.631, 8.365, 9.186], [1.421, 3.504, 6.577], [3.222, 7.095, 7.614], [9.2, 3.428, 10.715], [3.409, 7.758, 6.135], [8.639, 8.682, 7.743], [7.167, 5.183, 12.76], [4.869, 7.239, 5.627], [3.482, 8.927, 11.06], [10.0, 7.893, 5.513], [8.78, 8.806, 6.094], [1.807, 0.28, 10.313], [7.026, 10.352, 8.95], [6.775, 4.3, 11.383], [3.756, 1.387, 16.881], [8.087, 6.334, 12.101], [1.198, 3.35, 10.216], [5.224, 0.85, 6.966], [3.758, 9.966, 8.652], [10.078, 4.536, 18.627], [3.393, 4.308, 11.254], [0.204, 5.249, 5.157], [0.657, 6.54, 7.395], [2.662, 9.504, 9.763], [5.748, 2.313, 6.445], [8.948, 0.362, 10.347], [2.268, 4.241, 18.202], [4.022, 2.954, 16.478], [8.037, 2.493, 23.837], [7.16, 2.438, 20.285], [6.267, 6.043, 18.262], [3.282, 4.132, 19.967], [3.52, 7.536, 19.648], [4.243, 9.435, 19.779], [7.77, 4.309, 13.985], [2.787, 5.998, 23.831], [8.426, 7.883, 19.922], [10.479, 2.496, 23.78], [9.484, 9.639, 19.882], [8.039, 5.992, 23.832], [2.781, 9.497, 23.835], [10.433, 7.749, 21.823], [9.184, 7.745, 23.41], [2.52, 1.368, 18.041], [6.597, 9.493, 22.31], [4.568, 5.661, 19.526], [9.185, 0.742, 23.412], [1.725, 9.799, 20.174], [7.71, 4.24, 22.02], [3.344, 0.59, 15.567], [7.324, 7.796, 18.304], [3.931, 0.744, 23.41], [5.183, 0.743, 21.825], [7.712, 0.741, 22.024], [0.739, 2.476, 18.238], [5.184, 7.742, 21.823], [3.931, 7.746, 23.407], [3.933, 4.245, 23.412], [8.189, 0.742, 19.771], [6.952, 9.452, 20.237], [4.013, 5.542, 15.669], [1.348, 5.998, 22.304], [5.793, 9.422, 18.298], [4.793, 7.592, 18.068], [6.597, 5.992, 22.309], [7.711, 7.744, 22.022], [5.183, 4.244, 21.827], [10.434, 0.744, 21.824], [1.989, 5.996, 20.196], [10.48, 5.997, 23.777], [0.968, 5.961, 18.302], [0.252, 0.381, 17.597], [1.723, 2.502, 20.193], [2.461, 7.748, 22.016], [2.462, 0.748, 22.018], [0.832, 2.914, 16.305], [6.596, 2.49, 22.31], [2.482, 4.329, 15.854], [1.345, 9.498, 22.305], [9.459, 2.191, 19.228], [3.392, 0.828, 19.842], [10.475, 9.498, 23.779], [1.348, 2.496, 22.307], [2.786, 2.497, 23.836], [7.478, 0.223, 18.03], [7.532, 5.968, 20.154], [10.026, 7.416, 18.721], [4.765, 0.698, 17.998], [5.222, 9.493, 23.778], [9.184, 4.242, 23.407], [5.228, 2.493, 23.784], [5.23, 5.997, 23.783], [8.033, 9.494, 23.843], [2.462, 4.246, 22.02], [2.064, 7.829, 18.29], [8.38, 3.989, 19.703], [10.434, 4.242, 21.822], [0.579, 9.291, 18.686], [6.474, 1.768, 15.186], [9.567, 7.302, 14.312], [4.34, 2.529, 19.965], [5.801, 3.884, 15.152], [7.251, 4.256, 18.18], [5.285, 7.366, 15.206], [7.176, 8.618, 14.231], [10.236, 6.671, 12.338], [7.466, 0.084, 15.838], [4.913, 3.181, 13.278], [1.661, 7.619, 12.497], [0.935, 0.739, 15.134], [2.476, 3.816, 13.885], [5.036, 0.701, 13.537], [9.349, 9.948, 14.82], [9.112, 5.307, 15.732], [6.624, 5.937, 16.305], [5.854, 7.797, 11.856]]}, "structure_after_r2SCAN": {"cell_angstrom": [10.5, 10.5, 29.0], "elements": "Si Si O O O O Si Si O Si Si Si O O Si O O O O O Si Si Si O Si Si O O Si Si O Si O O O O O Si Si O O O O O O O O O O O Si O Si O O O Si O O O Si O O O O O O O O Si Si O O O O O Hf Hf Hf O O O Hf O O O O O Hf O Hf O Hf O O O O Hf O O Hf O Hf Hf Hf O O Hf Hf O Hf O O O O O Hf O O O O O Hf Hf Hf O Hf O Hf O O O O O O Hf O O O O O Hf O Hf O O O Y O Y O Y Y O O Sr O Sr O Sr O Sr", "tags": "111011101000100000101010100111110001000011100110010010100101111001100101112111111212122221212121122212221112112222121112212121122211112222221121111111111111111111", "positions_angstrom": [[1.822, 0.935, 11.73], [8.068, 1.063, 9.133], [1.973, 5.769, 9.552], [2.651, 1.291, 7.153], [5.936, 5.942, 13.31], [9.266, 8.947, 12.23], [2.831, 8.708, 12.549], [8.625, 1.405, 6.044], [1.165, 5.702, 16.167], [2.862, 2.906, 7.084], [1.826, 6.92, 8.437], [10.411, 3.842, 5.994], [3.139, 1.85, 11.948], [6.499, 3.457, 7.317], [7.624, 4.631, 7.361], [4.256, 3.054, 6.162], [7.015, 5.874, 6.538], [8.949, 10.359, 5.621], [4.156, 8.569, 13.452], [7.37, 8.236, 5.496], [8.217, 9.704, 11.211], [3.783, 0.12, 7.191], [2.487, 4.243, 9.875], [3.461, 9.398, 6.16], [8.911, 8.625, 13.875], [7.291, 8.768, 8.702], [8.755, 1.414, 7.687], [5.892, 9.29, 16.131], [0.136, 3.298, 11.435], [7.76, 3.805, 10.154], [6.864, 10.145, 11.898], [3.53, 3.374, 12.552], [2.096, 7.242, 5.291], [6.136, 8.044, 7.812], [7.091, 1.838, 5.558], [0.256, 4.54, 12.401], [9.135, 4.276, 6.907], [0.604, 6.722, 5.778], [6.324, 7.329, 6.348], [3.176, 3.6, 8.542], [2.05, 10.193, 12.795], [0.498, 1.808, 12.122], [7.234, 2.356, 9.612], [7.843, 4.937, 8.925], [9.776, 2.42, 5.412], [7.748, 8.358, 10.193], [1.61, 8.363, 9.168], [1.421, 3.504, 6.577], [3.222, 7.095, 7.614], [9.224, 3.368, 10.673], [3.409, 7.758, 6.135], [8.639, 8.682, 7.743], [7.258, 5.203, 12.673], [4.869, 7.239, 5.627], [3.502, 8.901, 11.002], [10.0, 7.893, 5.513], [8.78, 8.806, 6.094], [1.788, 0.257, 10.258], [7.026, 10.352, 8.95], [6.809, 4.316, 11.331], [3.9, 1.342, 16.693], [8.205, 6.318, 12.0], [1.208, 3.325, 10.193], [5.224, 0.85, 6.966], [3.758, 9.966, 8.652], [10.282, 4.493, 18.478], [3.43, 4.315, 11.19], [0.204, 5.249, 5.157], [0.657, 6.54, 7.395], [2.656, 9.489, 9.736], [5.748, 2.313, 6.445], [8.998, 0.35, 10.3], [2.439, 4.206, 17.987], [4.148, 2.905, 16.292], [8.314, 2.445, 23.616], [7.354, 2.389, 20.057], [6.441, 6.0, 18.086], [3.478, 4.09, 19.746], [3.692, 7.505, 19.439], [4.441, 9.385, 19.587], [7.856, 4.309, 13.877], [3.064, 5.949, 23.61], [8.607, 7.845, 19.684], [10.756, 2.448, 23.559], [9.68, 9.59, 19.678], [8.316, 5.943, 23.611], [3.057, 9.448, 23.614], [10.709, 7.7, 21.602], [9.46, 7.697, 23.189], [2.676, 1.329, 17.851], [6.874, 9.444, 22.089], [4.749, 5.625, 19.326], [9.461, 0.694, 23.191], [1.933, 9.744, 19.953], [7.987, 4.191, 21.799], [3.45, 0.539, 15.398], [7.497, 7.755, 18.073], [4.208, 0.696, 23.189], [5.46, 0.695, 21.604], [7.989, 0.692, 21.803], [0.906, 2.447, 18.07], [5.46, 7.694, 21.602], [4.208, 7.698, 23.186], [4.21, 4.197, 23.19], [8.378, 0.691, 19.547], [7.158, 9.405, 20.016], [4.11, 5.498, 15.494], [1.624, 5.95, 22.083], [5.958, 9.383, 18.097], [4.969, 7.548, 17.851], [6.874, 5.944, 22.088], [7.988, 7.696, 21.801], [5.46, 4.195, 21.606], [10.711, 0.696, 21.603], [2.19, 5.956, 19.986], [10.757, 5.949, 23.556], [1.14, 5.931, 18.112], [0.408, 0.345, 17.421], [1.94, 2.462, 19.986], [2.738, 7.7, 21.795], [2.739, 0.699, 21.797], [0.936, 2.881, 16.148], [6.873, 2.442, 22.089], [2.592, 4.295, 15.7], [1.621, 9.449, 22.084], [9.639, 2.15, 19.037], [3.59, 0.793, 19.634], [10.752, 9.449, 23.558], [1.624, 2.448, 22.086], [3.063, 2.448, 23.615], [7.638, 0.18, 17.818], [7.711, 5.925, 19.941], [10.198, 7.375, 18.489], [4.919, 0.661, 17.805], [5.499, 9.444, 23.556], [9.461, 4.193, 23.186], [5.505, 2.444, 23.563], [5.506, 5.948, 23.562], [8.309, 9.445, 23.622], [2.739, 4.198, 21.799], [2.246, 7.786, 18.077], [8.57, 3.94, 19.5], [10.71, 4.194, 21.6], [0.761, 9.252, 18.482], [6.558, 1.748, 15.025], [9.707, 7.256, 14.207], [4.538, 2.494, 19.752], [5.889, 3.86, 15.009], [7.498, 4.237, 17.943], [5.379, 7.346, 15.107], [7.319, 8.536, 14.122], [10.358, 6.621, 12.244], [7.572, 0.065, 15.632], [4.984, 3.151, 13.139], [1.768, 7.56, 12.496], [1.029, 0.723, 14.996], [2.517, 3.722, 13.757], [5.091, 0.669, 13.415], [9.476, 9.909, 14.692], [9.213, 5.26, 15.628], [6.712, 5.883, 16.136], [5.916, 7.8, 11.799]]}, "run_times": ["melt and quench of 2 cells with the learned potential PET-MAD, 64 runs (162 atoms): 1,998 to 7,492 s each on 4 vCPUs (AMD EPYC, Intel Xeon).", "r²SCAN relaxation, 128 runs (162 atoms): 122 to 1,138 s each on 16 vCPUs (AMD EPYC, Intel Xeon).", "HSE06 single point, 4 runs (162 atoms): 464 to 1,174 s each on 16 vCPUs (AMD EPYC, Intel Xeon)."]}